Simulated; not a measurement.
{"formula": "ThOSe", "space_group": "P4/nmm", "property": "the gap, split-off energies, and Rashba and valley splittings of an insulator", "method": {"name": "a study of the band edges with spin–orbit coupling, starting from the crystal as relaxed in r²SCAN", "program": "dft", "settings": {"functional": "r2SCAN"}, "run_in": "r²SCAN with spin–orbit coupling", "as_run": ["The DFT code calculated the crystal again in r²SCAN with spin–orbit coupling, self-consistently and with no atom moved."], "in_general": "The DFT code finds the band edges self-consistently with spin–orbit coupling, on the ground state's structure. A Rashba or other linear coefficient is half the slope at which the spins' branches part, from where time reversal joins them. In r²SCAN, split-off energies lie typically 5% under the measurements in Carrier and Wei (arXiv:cond-mat/0403409). One giant Rashba splitting matches Sakano's photoemission (arXiv:1205.3005). The gaps are too narrow. The DFT code gives the levels and spins. Our own scripts take their differences and slopes, and take the crystal field out of a split-off energy by Hopfield's model."}, "notes": ["The DFT code calculated the crystal again in r²SCAN with spin–orbit coupling, self-consistently and with no atom moved.", "The crystal has an inversion, which with time reversal keeps every level twofold, so no band's spins are split."], "values": {"band_gap_with_spin–orbit_coupling_in_r²SCAN_in_eV": 1.03, "split-off_energy_of_the_valence_edge_in_r²SCAN_in_eV": 0.731, "spin_splitting_at_the_valence_edge_in_r²SCAN_in_meV": 0, "linear_coefficient_of_the_valence_edge's_spin_splitting_in_r²SCAN_in_eV_Å": 0, "share_of_Rashba's_pattern_in_the_valence_edge's_spins_in_r²SCAN_in_%": 0, "share_of_the_valence_edge's_spins_on_one_axis_in_r²SCAN_in_%": null, "overall_share_of_the_valence_edge's_spins_on_one_axis_in_r²SCAN_in_%": null, "split-off_energy_of_the_conduction_edge_in_r²SCAN_in_eV": null, "spin_splitting_at_the_conduction_edge_in_r²SCAN_in_meV": 0, "linear_coefficient_of_the_conduction_edge's_spin_splitting_in_r²SCAN_in_eV_Å": 0, "share_of_Rashba's_pattern_in_the_conduction_edge's_spins_in_r²SCAN_in_%": 0, "share_of_the_conduction_edge's_spins_on_one_axis_in_r²SCAN_in_%": null, "overall_share_of_the_conduction_edge's_spins_on_one_axis_in_r²SCAN_in_%": null, "valley_splitting_of_the_valence_edge_in_r²SCAN_in_meV": 0}, "structure": {"origin_choice": 2, "cell": {"a": 4.038, "c": 7.071}, "sites": [["Th", "2c", 0.25, 0.25, 0.1876], ["O", "2a", 0.75, 0.25, 0], ["Se", "2c", 0.25, 0.25, 0.6384]], "relaxed_in": "r²SCAN", "starting_structure": "a measured one from the Crystallography Open Database"}, "notes_on_the_results": {"notes": ["Band gap with the coupling: 1.03 eV, direct, at Γ, against 1.23 eV without it.", "Without the coupling, the valence edge at Γ has three levels within 182 meV. With it, the second pair of levels there lies 107 meV lower than the first, and the third 801 meV lower. That fits one threefold level which the crystal field has split, with a split-off energy of 731 meV, though the levels' orbitals weren't examined.", "Without the coupling, the conduction edge isn't a threefold level that lies clear of the other bands, so it gets no split-off energy."]}, "run_times": {"this_calculation": ["r²SCAN+SOC single point with band energies (6 atoms, 72 k-points, with a search for the band edges over many further k-points): 12 s on 16 vCPUs (AMD EPYC)."]}}